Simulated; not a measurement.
{"property": "capture of carriers at a defect's level", "host": "Hf₀.₅Zr₀.₅O₂ in hafnia's polar orthorhombic form, with Hf and Zr in alternate (001) planes", "formula": "HfZrO4", "space_group": "Pc", "defect": "La on a site of Zr next to Mg on a site of Hf", "symbol": "La_Zr–Mg_Hf", "level": "(0/-1)", "method": "Every value is calculated by DFT, and not measured, in our plane-wave PAW DFT code. Each is under its method's name: the screened hybrid HSE06; DD-r²SCAN, which is r²SCAN with a share of 1/ε∞ = 0.205 of unscreened exact exchange; the middle-range hybrid HISS; or plain r²SCAN, whose gap is too narrow. The cell has 144 sites, on r²SCAN's lattice, with one mean-value k-point and smooth cutoffs centred on 510 eV (HSE06 and HISS) and 540 eV (DD-r²SCAN and r²SCAN). Each charge's start came from a search of many sites, shapes and spins in r²SCAN and HSE06, on an earlier build. HSE06 relaxed those starts. To find two states that a downhill path joins, one charge's structure is then given the other charge and relaxed. Each method relaxed both states at those spins, and followed each along the line through the minima, with closed shells kept unpolarised. Lower electronic states were searched for at both minima's structures, and not at the other points. The points take a looser SCF tolerance than the default, which moved a test's energy by under 0.2 meV. Where the carrier leaves its orbital on the defect, the difference of the two curves is extended as a straight line. Levels have Kumagai and Oba's correction (Phys. Rev. B 89, 195205), and count from that method's own band edges. The ions beyond the cell are added, as a second vibration that a point charge displaces, to the relaxation energies, Huang–Rhys factors, light, barriers and cross-sections. Cross-sections follow Alkauskas, Yan and Van de Walle (Phys. Rev. B 90, 075202), on each method's anharmonic curves. All take HSE06's electron–phonon coupling with the bands within 26 meV of the edge, uncorrected for the cell's charge, and a point charge's Sommerfeld factor at HSE06's harmonic mean mass. That analysis is by our own code. There is no spin–orbit coupling, dispersion term, vibrational entropy or narrowing of the gap by vibrations.", "lab_check": {"result": "This kind missed most of the marks that were set before it was compared with measurements. Only its levels passed. The figures are HSE06's, mostly for Si, Ge and GaN, and no gate oxide or silicon nitride was checked.", "levels": "Passed in HSE06 and DD-r²SCAN, and missed in the other two. 55 of 57 were found, and missed by 0.13 eV on average (10% of the gap), and by up to 0.67. DD-r²SCAN's missed by 0.13, HISS's by 0.18 and r²SCAN's by 0.28. Differences within a host missed by 0.14 eV, which is 90% of their mean size, though those over 0.2 eV had the right sign in 93% of pairs. The only three in oxides (Ga₂O₃ and ZnO) were all about 0.4 eV too shallow (34 to 71% of their depth). HSE06's gaps of GaN and AlN are 8% too narrow, and the other hybrids' 5 to 16% too wide. Oxides' gaps may be further off.", "relaxation_energies": "Missed. 20 were too large by 0.17 eV on average (53% of the measured mean), as an offset and not a factor, and the other hybrids' were larger still. In GaN about 0.07 eV of that comes from how the measured ones are defined. Changes within a host were good to 28%, and those over 0.1 eV had the right sign in 96% of pairs. Ten phonon energies were 37% too low, largely as they leave out the ions beyond the cell.", "light": "Missed. All 16 energies were too low, by 0.45 eV on average (17%; DD-r²SCAN's missed by 12% and HISS's by 11%) and by up to 1.3 in ZnO, though changes over 0.2 eV within a host all had the right sign. Ten widths in GaN were within 11% on average, but their order was unreliable.", "cross_sections": "Missed badly. 30 of 44 got a value. The 16 that release under three times their relaxation energy were off by a median factor of 10, and by up to 10⁵. The other 14 were off by a median factor of about 6,000, and by up to 10¹⁰ or more, nearly all too low, as were all 7 at attractive centres.", "barriers": "Missed. The cross-sections' own had a value for only 11, which missed by 0.02 eV on average, or as much as their size. Of the 16 classical barriers on the curves, 8 were under 0.1 eV, and the rest were 0.12 to 2.3 eV. So a high barrier or a small cross-section here doesn't show that the real capture is slow."}, "known_error": "A random sample, of 69 levels of 25 defects, was repeated in HSE06 in a cell about twice as large, at one k-point. In gaps over 2 eV the levels moved by 0.3% of the gap on average, the relaxation energies by 1.5% of their mean and the barriers by 5% of theirs. In narrower gaps those were 1.3%, 7% and 27%, the last mostly in a few cases. Cross-sections typically moved under twofold, but at worst by over 10⁵ (in Ge). By the later, fuller set of those repeats, about one in nine distances between the minima, and one in seven Huang–Rhys factors, moved by 10% or more. Searching 26 crossings in all coordinates changed their barriers by about 20% of their mean, and lowered 5 by over 0.1 eV. In a small cell, VASP's HSE06 repeated 172 sums of the two relaxation energies to 0.3% of their mean in the wider gaps, and to 0.5% in the narrower. In one more it ended in another electronic state, and was 55% higher. A barrier that rests on an extended curve is rough. Searching 61 defects again, with three times the random moves, found a lower state at 7 of their 183 stable charges (4%).", "definitions": "Q is the mass-weighted distance along the straight line from the higher charge's minimum (x = 0) to the lower's (x = 1). A charge's relaxation energy is its energy at the other's structure above its own minimum. Its phonon energy is from the cell's curvature along Q about that minimum, and its Huang–Rhys factor counts the phonons in its relaxation. A barrier on the curves is the least classical energy at which the two states meet, with the carrier at its band's edge. Tunnelling or a crossing off the line can make a real activation energy far lower, and a repulsive centre's field adds to it. Marcus's is (released − λ)²/4λ, for the mean relaxation energy λ, where the two are within twofold. A capture is inverted if it releases more than the final charge's relaxation energy. Light's energies are vertical ones, between the level and that band's edge. They're given where they lie in the gap and both charges keep the carrier on the defect, and don't show that it glows. A width is at half height, for a Gaussian. It takes one vibration along the line for all those in the cell, and so is narrower than they would give wherever soft and stiff ones both take part. A cross-section is for direct capture by many phonons alone, into one final structure, and is the coefficient over √(3kT/m), with the density-of-states mass. It leaves out capture through excited or hydrogen-like states, other vibrations, Auger capture and light, so a real one can be far larger. The carrier is taken to be in its band, though many oxides trap holes by themselves. A host's atom between the sites, with an empty site beside it, has sometimes just swung aside by about 1 Å, with its bonds whole. A small v is a vacancy.", "notes_with_values_in_HSE06_unless_they_name_another_method": ["In this host HSE06 traps a hole with no defect, about 0.35 eV from its band's edge. So a defect binds one only by as much as its level is deeper than that.", "Some of these results are doubtful; see the notes after them."], "band_gap_eV": {"HSE06": 5.62, "DD-r²SCAN": 6.33, "HISS": 6.49, "r²SCAN": 4.47}, "level_above_valence_band_eV": {"HSE06": 0.92, "DD-r²SCAN": 1.33, "HISS": 1.48, "r²SCAN": 0.26}, "distance_between_the_minima_u½Å": {"HSE06": 3.11, "DD-r²SCAN": 3.2, "HISS": 3.28, "r²SCAN": 3.4}, "longest_move_of_an_atom_Å": {"HSE06": 0.16, "DD-r²SCAN": 0.17, "HISS": 0.17, "r²SCAN": 0.27}, "part_of_each_relaxation_energy_from_ions_beyond_the_cell_eV": 0.29, "states": [{"charge": 0, "net_spin_μB": 1, "structure_in_HSE06": "One O lies between the sites, with 1 O at 1.45 Å, 1 Mg at 2.04 Å, 1 Zr at 2.11 Å and 1 La at 2.88 Å. One La lies 0.30 Å from a 7-fold site of Zr, with 8 O at 2.32 to 2.88 Å. One Mg lies 0.36 Å from a 7-fold site of Hf, with 6 O at 1.98 to 2.41 Å. A 3-fold site of O is empty, 1.13 Å from the O, 1.75 Å from the La and 2.44 Å from the Mg. Of the host's other atoms, these have drawn together: Zr–O from 3.23 to 2.56 Å.", "relaxation_is_a_rough_one_from_an_extended_curve_in": "HSE06, DD-r²SCAN and r²SCAN", "relaxation_energy_eV": {"HSE06": 1.16, "DD-r²SCAN": 1.3, "HISS": 1.46, "r²SCAN": 0.87}, "phonon_energy_meV": {"HSE06": 29, "DD-r²SCAN": 29, "HISS": 31, "r²SCAN": 23}, "Huang_Rhys_factor": {"HSE06": 34.0, "DD-r²SCAN": 38.0, "HISS": 42.0, "r²SCAN": 29.0}}, {"charge": -1, "net_spin_μB": 0, "structure_in_HSE06": "One O lies between the sites, with 1 O at 1.45 Å, 1 Mg at 2.04 Å, 1 Zr at 2.11 Å and 1 La at 2.80 Å. One La lies 0.30 Å from a 7-fold site of Zr, with 8 O at 2.32 to 2.80 Å. One Mg lies 0.31 Å from a 7-fold site of Hf, with 6 O at 1.97 to 2.40 Å. A 3-fold site of O is empty, 1.05 Å from the O, 1.75 Å from the La and 2.41 Å from the Mg. Of the host's other atoms, these have drawn together: Zr–O from 3.23 to 2.57 Å.", "relaxation_energy_eV": {"HSE06": 1.4, "DD-r²SCAN": 1.46, "HISS": 1.56, "r²SCAN": 1.29}, "phonon_energy_meV": {"HSE06": 33, "DD-r²SCAN": 33, "HISS": 33, "r²SCAN": 26}, "Huang_Rhys_factor": {"HSE06": 37.0, "DD-r²SCAN": 39.0, "HISS": 42.0, "r²SCAN": 41.0}}], "electron_capture": {"reaction": "La_Zr–Mg_Hf(0) + e⁻ → La_Zr–Mg_Hf(-1)", "centre": "neutral", "energy_released_eV": {"HSE06": 4.7, "DD-r²SCAN": 5.0, "HISS": 5.01, "r²SCAN": 4.21}, "barrier_on_the_curves_eV": {"DD-r²SCAN": "over 2.5"}, "Marcus's_barrier_eV": {"HSE06": 2.29, "DD-r²SCAN": 2.37, "HISS": 2.04, "r²SCAN": 2.25}, "emitted_light_eV": {"HSE06": 3.31, "DD-r²SCAN": 3.54, "HISS": 3.46, "r²SCAN": 2.91}, "its_width_at_0_K_eV": {"HSE06": 0.56, "DD-r²SCAN": 0.57, "HISS": 0.58, "r²SCAN": 0.57}, "absorbed_light_that_frees_the_carrier_eV": {"HISS": 6.47}, "doubts_on_the_cross_section": "In HSE06 the capture releases over three times its relaxation energy, where one vibration gives far too little, and other routes usually take over.", "direct_multiphonon_cross_section_at_300_K_cm²": {"HSE06": "under 1e-24", "DD-r²SCAN": "under 1e-24", "HISS": "under 1e-24"}, "in_HSE06": {"coupling_eV_per_u½Å": 0.0051, "coupling_taken_at": "La_Zr–Mg_Hf(0)", "Sommerfeld_factor_at_300_K": 1.0}}, "hole_capture": {"reaction": "La_Zr–Mg_Hf(-1) + h⁺ → La_Zr–Mg_Hf(0)", "centre": "attractive", "energy_released_eV": {"HSE06": 0.92, "DD-r²SCAN": 1.33, "HISS": 1.48, "r²SCAN": 0.26}, "barrier_rests_on_an_extended_curve_in": "HSE06, DD-r²SCAN and r²SCAN", "barrier_on_the_curves_eV": {"HSE06": 0.02, "DD-r²SCAN": 0.0, "HISS": 0.0}, "Marcus's_barrier_eV": {"HSE06": 0.03, "DD-r²SCAN": 0.0, "HISS": 0.0, "r²SCAN": 0.16}, "absorbed_light_that_frees_the_carrier_eV": {"HSE06": 2.31, "DD-r²SCAN": 2.79, "HISS": 3.04, "r²SCAN": 1.55}, "doubts_on_the_cross_section": "A value over 1.7e-14 cm² passes what s-wave scattering allows at 300 K, so it only shows that the capture is very fast.", "direct_multiphonon_cross_section_at_300_K_cm²": {"HSE06": 2.7e-13, "DD-r²SCAN": 4.9e-13, "HISS": 5.1e-13}, "its_range_among_the_hybrids_in_decades": 0.3, "in_HSE06": {"coupling_eV_per_u½Å": 0.041, "coupling_taken_at": "La_Zr–Mg_Hf(0)", "Sommerfeld_factor_at_300_K": 9.0, "coefficient_at_300_K_cm³_per_s": 2e-06, "cross_section_cm²": {"150 K": 5.6e-13, "450 K": 1.7e-13}, "its_activation_energy_near_300_K_eV": -0.03}}, "agreement_between_methods": {"the_level_lies": {"in the gap's lower half": "HSE06, DD-r²SCAN, HISS and r²SCAN"}, "the_lower_barrier_on_the_curves_is": {"the hole's": "HSE06, DD-r²SCAN, HISS and r²SCAN"}, "the_electron's_capture_is": {"inverted": "HSE06, DD-r²SCAN, HISS and r²SCAN"}, "the_hole's_capture_is": {"not inverted": "HSE06 and r²SCAN", "inverted": "DD-r²SCAN and HISS"}, "range_of_λ_among_the_hybrids_as_percent_of_its_mean": 16}, "atoms_in_HSE06": {"orbital_that_takes_the_carrier": "By Löwdin's projections at x = 0.5 and one k-point, which can make like atoms differ, it has 65% on O10 (mostly p), and 5% on the half of the atoms that is furthest from the defect.", "bonds_and_near_distances_that_change_most_Å_from_0_to_-1": ["Zr2–O10 2.227 → 2.027", "O15–Hf1 2.160 → 2.304", "O10–Hf1 2.124 → 1.980", "O10–Zr3 3.028 → 2.898", "Zr2–O14 2.205 → 2.333", "O1–La1 2.882 → 2.800"], "columns": "atom | place at x = 0, in Å from the defect's middle | move to x = 1, in Å | moments at x = 0 and 1, in μB | Bader charges likewise", "nearest_atoms": ["O1 | 0.71 -0.80 0.02 | -0.06 0.04 0.07 | 0.02 0.00 | -0.76 -0.77", "La1 | -0.43 1.60 1.14 | -0.01 0.00 0.00 | 0.00 0.00 | 2.21 2.20", "Mg1 | -0.53 -0.94 -1.60 | 0.06 0.03 -0.01 | 0.00 0.00 | 1.76 1.76", "O2 | 1.01 -2.21 0.06 | 0.01 0.05 0.02 | 0.00 0.00 | -0.75 -0.76", "O3 | -1.15 0.87 -2.09 | -0.03 0.01 0.03 | 0.03 0.00 | -1.42 -1.43", "O4 | -1.94 -1.93 -2.70 | 0.01 0.01 0.00 | 0.00 0.00 | -1.42 -1.42", "Zr1 | 2.32 -0.76 1.37 | 0.00 -0.01 0.00 | 0.00 0.00 | 2.71 2.71", "O5 | 0.83 -2.20 -2.62 | -0.01 -0.03 0.02 | 0.01 0.00 | -1.43 -1.44", "O6 | -1.68 -1.90 -0.11 | 0.00 0.01 0.00 | 0.00 0.00 | -1.41 -1.41", "O7 | 0.87 2.95 2.50 | 0.01 0.00 -0.01 | 0.00 0.00 | -1.37 -1.38", "O8 | -2.45 0.74 0.36 | -0.02 0.01 0.01 | 0.00 0.00 | -1.36 -1.36", "O9 | -1.25 0.74 3.18 | 0.00 0.01 0.01 | 0.00 0.00 | -1.36 -1.37", "O10 | 1.44 0.32 -2.21 | 0.01 0.02 -0.10 | 0.79 0.00 | -0.85 -1.36", "O11 | 1.09 2.98 -0.16 | -0.01 -0.04 -0.03 | 0.00 0.00 | -1.38 -1.38", "Hf1 | 2.44 2.01 -1.40 | -0.07 -0.13 -0.06 | 0.01 0.00 | 2.76 2.75", "Zr2 | 2.04 -0.90 -3.98 | -0.03 0.09 0.09 | 0.00 0.00 | 2.73 2.74", "Zr3 | -0.61 1.81 -3.87 | 0.04 -0.03 0.05 | 0.00 0.00 | 2.73 2.74", "O12 | 0.82 2.82 -2.65 | -0.06 0.11 -0.02 | 0.04 0.00 | -1.37 -1.39", "O13 | 4.09 0.87 -2.09 | 0.04 -0.01 -0.02 | 0.02 0.00 | -1.37 -1.38", "O14 | 3.62 -1.85 -5.17 | 0.02 0.00 0.00 | 0.00 0.00 | -1.38 -1.39", "O15 | 3.67 3.24 -0.12 | -0.01 -0.01 0.00 | 0.00 0.00 | -1.38 -1.38"]}, "curves_in_HSE06": {"columns": "x | Q in u½Å | the cell's energy in eV above its own minimum, of La_Zr–Mg_Hf(0) | of La_Zr–Mg_Hf(-1). Brackets mark a point that the curve leaves out, as one charge's electrons are changing their state there or before it, and a dash one that wasn't obtained.", "points": ["-1.63 | -5.07 | 2.603 | 6.672", "-1.20 | -3.73 | 1.401 | 4.812", "-0.79 | -2.44 | 0.601 | 3.285", "-0.38 | -1.19 | 0.143 | 2.048", "0.00 | 0.00 | 0.000 | 1.111", "0.25 | 0.78 | 0.059 | 0.642", "0.50 | 1.56 | 0.233 | 0.294", "0.75 | 2.33 | 0.502 | 0.076", "1.00 | 3.11 | (0.795) | 0.000", "1.34 | 4.18 | (1.015) | 0.154", "1.67 | 5.20 | – | 0.618", "1.99 | 6.20 | – | 1.420", "2.32 | 7.21 | – | 2.623"]}, "host_crystal": {"primitive_cell_Å": ["0.0000 5.0511 0.0000", "-0.0077 0.0000 5.0781", "5.2654 0.0000 -0.0080"], "supercell_matrix": [[-2, 1, -1], [1, -2, -1], [-1, -2, 1]], "nearest_image_Å": 12.5, "means_over_directions_in_r²SCAN": {"optical_permittivity": 4.88, "static_permittivity": 23.6, "mean_longitudinal_optical_phonon_meV": 83}, "masses_of_one_band_and_valley_in_HSE06": {"electron": {"density_of_states": 1.8, "harmonic_mean": 1.8}, "hole": {"density_of_states": 2.5, "harmonic_mean": 1.7}}}, "notes_on_the_results": {"notes_with_values_in_HSE06_unless_they_name_another_method": ["This La_Zr–Mg_Hf(0) lies 0.17 eV above the lowest that was found at that charge, and so is metastable. The level between the two charges' lowest states is at 1.09 eV from the valence band's edge.", "The search for starts, in HSE06 or r²SCAN, met a state well under its own lowest La_Zr–Mg_Hf(0), at this charge or another, in which the host had rearranged further or another defect had formed. That state wasn't taken as a start.", "In r²SCAN an atom ended over 0.25 Å from its start, so the values are for another structure than HSE06's."]}, "run_times": ["HSE06 relaxation and search for lower electronic states in our DFT code, 4 runs (144 atoms): 31 to 85 s each on one H100.", "HSE06 in our DFT code: both charges' relaxations, the points of both curves, and the searches for lower electronic states (144 atoms): 292 s on one H100.", "HSE06 relaxation of the perfect supercell, and band edges in the primitive cell, in our DFT code (144 atoms): 24 s on one H200.", "HSE06 electron–phonon couplings with the band edges in our DFT code (144 atoms): 158 s on one H100.", "DD-r²SCAN in our DFT code: both charges' relaxations, the points of both curves, and the searches for lower electronic states (144 atoms): 286 s on one H100.", "DD-r²SCAN relaxation of the perfect supercell, and band edges in the primitive cell, in our DFT code (144 atoms): 24 s on one H200.", "HISS in our DFT code: both charges' relaxations, the points of both curves, and the searches for lower electronic states (144 atoms): 329 s on one H100.", "HISS relaxation of the perfect supercell, and band edges in the primitive cell, in our DFT code (144 atoms): 34 s on one H200.", "r²SCAN in our DFT code: both charges' relaxations, the points of both curves, and the searches for lower electronic states (144 atoms): 1,142 s on 32 vCPUs (Intel Xeon 6975P-C).", "r²SCAN relaxation of the perfect supercell, and band edges in the primitive cell, in our DFT code (144 atoms): 17 s on 32 vCPUs (AMD EPYC)."]}